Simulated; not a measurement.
{"material": "Cu(001) on TiSi-ended Ti₅Si₃(10−11) (Mn₅Si₃ structure)", "family": "metal films on silicides and a germanide", "design": {"metal": "Cu(001)", "substrate": "Ti5Si3(10-11):TiSi"}, "interface": "Cu(001) on TiSi-ended Ti₅Si₃(10−11) (Mn₅Si₃ structure)", "metal_structure": "fcc", "model": "A clean film on a clean face, at 0 K. It is strained to a common cell with at least six of its atoms to a layer, and never to a smaller one or a multiple of that, even where the two lattices match, so it usually meets the face at many different sites. The work of adhesion is the work to part them, or twice the metal's surface energy if that is less. The contact angle follows from it by the Young–Dupré equation.", "method": "r²SCAN+rVV10 with PAW at 450 eV, in the DFT code. The learned potential PET-MAD searched for the face's reconstruction and the film's placing, and DFT relaxed the lowest that it found, with the ceramic's lower half held and the film's outer layers rigid. There is no dipole correction. Each material's crystal and surface energy, and an insulator's band edges, were calculated once beforehand, and aren't among this design's timed runs.", "check_against_measurements": {"summary": "No measurement of wetting was found for these crystals, so the values are unchecked. On insulating oxides and halides, the same method's changes were 0.73 J/m² off, against 0.84 for predicting none.", "properties": {}}, "warnings": ["This face's ending names its highest atoms, or an ionic crystal's highest cation, which needn't make up its whole outer plane."], "caution": "Some of these results are doubtful; see the notes after them.", "work_of_adhesion_J_per_m2": 3.29, "work_to_part_J_per_m2": 3.29, "work_to_part_before_sides_relax_J_per_m2": 4.42, "work_to_part_by_PET_MAD_J_per_m2": 2.82, "given_back_as_sides_relax_J_per_m2": {"film": 0.96, "ceramic": 0.17}, "contact_angle_degrees": 51, "metal_surface_energy_J_per_m2": 2.02, "ceramic_surface_energy_mean_of_both_faces_J_per_m2": 2.6, "first_layer_above_highest_ceramic_atom_angstrom": 0.9, "first_layer_to_nearest_ceramic_atom": {"Cu–Ti": {"least_angstrom": 2.45, "mean_angstrom": 2.68, "film_atoms": 19, "film_atoms_near_the_least": 15, "near_means_within_angstrom": 0.35}, "Cu–Si": {"least_angstrom": 2.18, "mean_angstrom": 2.66, "film_atoms": 19, "film_atoms_near_the_least": 12, "near_means_within_angstrom": 0.35}}, "in_the_top_angstrom_of_a_cell_of_the_bare_face": "3 Ti and 3 Si", "area_angstrom2": 122.1, "film_principal_strains": [0.0212, -0.0078], "angle_as_laid_between_film_shortest_in_plane_bond_and_face_shortest_repeat_degrees": 31.1, "k_mesh": [3, 2, 1], "crystals": ["Ti₅Si₃ is indexed in P63/mcm, with a = 7.432 Å, c = 5.100 Å, as DFT relaxed it. It started from the Crystallography Open Database's entry 1541130, which PET-MAD relaxed first."], "structure_relaxed_by_PET_MAD": {"cell_angstrom": [[-5.95, 6.771, 0.0], [-12.077, -6.771, 0.0], [0.0, 0.0, 29.055]], "elements": ["Ti", "Ti", "Ti", "Ti", "Si", "Si", "Ti", "Ti", "Ti", "Ti", "Si", "Si", "Ti", "Ti", "Si", "Si", "Ti", "Ti", "Ti", "Ti", "Si", "Si", "Ti", "Ti", "Ti", "Ti", "Si", "Si", "Ti", "Ti", "Si", "Si", "Ti", "Ti", "Ti", "Ti", "Si", "Si", "Ti", "Ti", "Ti", "Ti", "Si", "Si", "Ti", "Ti", "Si", "Si", "Ti", "Ti", "Ti", "Ti", "Si", "Si", "Ti", "Ti", "Ti", "Ti", "Si", "Si", "Ti", "Ti", "Si", "Si", "Ti", "Ti", "Ti", "Ti", "Si", "Si", "Ti", "Ti", "Ti", "Ti", "Si", "Si", "Ti", "Ti", "Si", "Si", "Ti", "Ti", "Ti", "Ti", "Si", "Si", "Ti", "Ti", "Ti", "Ti", "Si", "Si", "Ti", "Ti", "Si", "Si", "Cu", "Cu", "Cu", "Cu", "Cu", "Cu", "Cu", "Cu", "Cu", "Cu", "Cu", "Cu", "Cu", "Cu", "Cu", "Cu", "Cu", "Cu", "Cu", "Cu", "Cu", "Cu", "Cu", "Cu", "Cu", "Cu", "Cu", "Cu", "Cu", "Cu", "Cu", "Cu", "Cu", "Cu", "Cu", "Cu", "Cu", "Cu", "Cu", "Cu", "Cu", "Cu", "Cu", "Cu", "Cu", "Cu", "Cu", "Cu", "Cu", "Cu", "Cu", "Cu", "Cu", "Cu", "Cu", "Cu", "Cu", "Cu", "Cu", "Cu", "Cu", "Cu", "Cu", "Cu", "Cu", "Cu", "Cu", "Cu", "Cu", "Cu", "Cu", "Cu", "Cu", "Cu", "Cu", "Cu"], "positions_angstrom": [[-3.651, 2.605, 5.5], [-12.665, 2.605, 5.5], [-10.896, -4.0, 5.7], [-7.832, 2.77, 5.7], [-3.85, 0.12, 5.846], [-12.864, 0.12, 5.846], [-1.268, 0.476, 5.846], [-10.282, 0.476, 5.846], [-5.739, 4.661, 6.399], [-8.802, -2.11, 6.399], [-7.718, 0.254, 6.165], [-16.731, 0.254, 6.165], [-14.76, -1.541, 6.44], [-5.746, -1.541, 6.44], [-13.372, -3.731, 6.533], [-10.308, 3.04, 6.533], [-5.732, 1.572, 7.215], [-14.746, 1.572, 7.215], [-11.75, -1.807, 7.283], [-8.686, 4.964, 7.283], [-4.104, 3.46, 7.873], [-7.168, -3.311, 7.873], [-2.686, 1.252, 7.895], [-11.7, 1.252, 7.895], [-11.771, -4.865, 8.243], [-8.707, 1.906, 8.243], [-9.792, -0.498, 8.226], [-6.728, 6.273, 8.226], [-16.212, -0.82, 8.548], [-7.198, -0.82, 8.548], [-13.636, -0.396, 8.6], [-4.622, -0.396, 8.6], [-6.443, 3.924, 9.23], [-9.506, -2.847, 9.23], [-13.966, -2.857, 9.218], [-10.902, 3.914, 9.218], [-6.73, 1.439, 9.786], [-9.794, -5.332, 9.786], [-4.148, 1.856, 9.914], [-13.162, 1.856, 9.914], [-11.693, -0.834, 10.229], [-2.68, -0.834, 10.229], [-1.565, 1.589, 10.231], [-10.578, 1.589, 10.231], [-17.672, -0.161, 10.554], [-8.658, -0.161, 10.554], [-4.212, 4.385, 10.652], [-7.276, -2.386, 10.652], [-11.704, -3.869, 11.257], [-8.643, 2.912, 11.247], [-14.642, -0.524, 11.226], [-5.63, -0.517, 11.212], [-10.062, -1.988, 11.838], [-7.0, 4.787, 11.829], [-5.596, 2.547, 11.922], [-8.678, -4.235, 11.892], [-14.662, -3.548, 12.269], [-11.574, 3.216, 12.238], [-3.683, 0.78, 12.229], [-12.706, 0.786, 12.262], [-1.102, 0.545, 12.572], [-10.112, 0.552, 12.553], [-7.522, 0.938, 12.641], [-10.585, -5.858, 12.662], [-12.414, -1.533, 13.316], [-3.419, -1.536, 13.293], [-4.792, 5.217, 13.244], [-7.803, -1.554, 13.203], [-12.736, -3.989, 13.905], [-9.659, 2.763, 13.901], [-7.111, 3.21, 13.914], [-10.133, -3.616, 13.919], [-5.582, 0.477, 14.216], [-14.581, 0.472, 14.287], [-4.541, 2.909, 14.368], [-7.5, -3.903, 14.205], [-2.657, 1.171, 14.582], [-11.589, 1.084, 14.606], [-10.086, -1.115, 14.476], [-7.16, 5.72, 14.607], [-14.638, -2.52, 15.235], [-5.587, -2.58, 15.232], [-8.47, 0.799, 15.224], [-11.587, -5.999, 15.243], [-12.977, -0.656, 16.055], [-3.965, -0.62, 15.866], [-11.532, -2.786, 15.997], [-8.509, 3.911, 16.075], [-5.448, 4.681, 16.103], [-8.392, -2.235, 16.038], [-6.443, 2.22, 16.155], [-9.65, -4.648, 16.265], [-3.971, 1.94, 17.021], [-13.089, 1.934, 16.654], [-13.413, -4.481, 16.37], [-10.491, 2.257, 16.674], [-26.795, -3.653, 18.223], [-29.32, -1.747, 18.346], [-31.68, -4.752, 18.522], [-19.747, -0.186, 16.956], [-22.026, -0.659, 18.175], [-24.369, -0.372, 16.682], [-26.725, -1.156, 18.253], [-28.47, -0.269, 16.627], [-31.77, -2.283, 17.868], [-35.432, -0.088, 17.975], [-22.181, 4.423, 18.182], [-24.533, 1.467, 18.31], [-26.959, 1.258, 18.101], [-29.652, 0.8, 18.371], [-33.318, -0.327, 16.754], [-29.268, -4.357, 18.087], [-24.862, 4.026, 18.178], [-21.612, -3.085, 18.357], [-24.255, -2.709, 17.89], [-25.247, -4.868, 19.883], [-27.731, -5.288, 19.918], [-30.199, -5.699, 20.07], [-17.841, -1.383, 19.991], [-20.375, -1.662, 19.914], [-23.0, -2.018, 20.028], [-25.48, -2.394, 19.994], [-28.006, -2.772, 20.063], [-30.52, -3.131, 19.986], [-33.045, -3.456, 19.99], [-20.812, 0.728, 19.982], [-23.222, 0.437, 19.999], [-25.7, 0.118, 20.021], [-28.228, -0.25, 20.037], [-30.884, -0.626, 19.939], [-33.336, -0.939, 19.912], [-23.408, 2.932, 19.916], [-26.018, 2.612, 20.0], [-28.628, 2.246, 20.014], [-26.584, -3.834, 21.774], [-29.117, -4.19, 21.774], [-31.65, -4.547, 21.774], [-19.279, -0.27, 21.774], [-21.812, -0.627, 21.774], [-24.345, -0.983, 21.774], [-26.878, -1.34, 21.774], [-29.412, -1.696, 21.774], [-31.945, -2.052, 21.774], [-34.478, -2.409, 21.774], [-22.106, 1.868, 21.774], [-24.64, 1.511, 21.774], [-27.173, 1.155, 21.774], [-29.706, 0.799, 21.774], [-32.239, 0.442, 21.774], [-28.823, -6.685, 21.774], [-24.934, 4.006, 21.774], [-21.517, -3.121, 21.774], [-24.051, -3.478, 21.774], [-25.17, -4.903, 23.555], [-27.703, -5.26, 23.555], [-30.236, -5.616, 23.555], [-17.865, -1.34, 23.555], [-20.398, -1.696, 23.555], [-22.931, -2.052, 23.555], [-25.464, -2.409, 23.555], [-27.998, -2.765, 23.555], [-30.531, -3.121, 23.555], [-33.064, -3.478, 23.555], [-20.692, 0.799, 23.555], [-23.226, 0.442, 23.555], [-25.759, 0.086, 23.555], [-28.292, -0.27, 23.555], [-30.825, -0.627, 23.555], [-33.359, -0.983, 23.555], [-23.52, 2.937, 23.555], [-26.053, 2.58, 23.555], [-28.586, 2.224, 23.555]]}, "structure_relaxed_by_DFT": {"cell_angstrom": [[-5.95, 6.771, 0.0], [-12.077, -6.771, 0.0], [0.0, 0.0, 29.055]], "elements": ["Ti", "Ti", "Ti", "Ti", "Si", "Si", "Ti", "Ti", "Ti", "Ti", "Si", "Si", "Ti", "Ti", "Si", "Si", "Ti", "Ti", "Ti", "Ti", "Si", "Si", "Ti", "Ti", "Ti", "Ti", "Si", "Si", "Ti", "Ti", "Si", "Si", "Ti", "Ti", "Ti", "Ti", "Si", "Si", "Ti", "Ti", "Ti", "Ti", "Si", "Si", "Ti", "Ti", "Si", "Si", "Ti", "Ti", "Ti", "Ti", "Si", "Si", "Ti", "Ti", "Ti", "Ti", "Si", "Si", "Ti", "Ti", "Si", "Si", "Ti", "Ti", "Ti", "Ti", "Si", "Si", "Ti", "Ti", "Ti", "Ti", "Si", "Si", "Ti", "Ti", "Si", "Si", "Ti", "Ti", "Ti", "Ti", "Si", "Si", "Ti", "Ti", "Ti", "Ti", "Si", "Si", "Ti", "Ti", "Si", "Si", "Cu", "Cu", "Cu", "Cu", "Cu", "Cu", "Cu", "Cu", "Cu", "Cu", "Cu", "Cu", "Cu", "Cu", "Cu", "Cu", "Cu", "Cu", "Cu", "Cu", "Cu", "Cu", "Cu", "Cu", "Cu", "Cu", "Cu", "Cu", "Cu", "Cu", "Cu", "Cu", "Cu", "Cu", "Cu", "Cu", "Cu", "Cu", "Cu", "Cu", "Cu", "Cu", "Cu", "Cu", "Cu", "Cu", "Cu", "Cu", "Cu", "Cu", "Cu", "Cu", "Cu", "Cu", "Cu", "Cu", "Cu", "Cu", "Cu", "Cu", "Cu", "Cu", "Cu", "Cu", "Cu", "Cu", "Cu", "Cu", "Cu", "Cu", "Cu", "Cu", "Cu", "Cu", "Cu", "Cu"], "positions_angstrom": [[-3.651, 2.605, 5.5], [-12.665, 2.605, 5.5], [-10.896, -4.0, 5.7], [-7.832, 2.77, 5.7], [-3.85, 0.12, 5.846], [-12.864, 0.12, 5.846], [-1.268, 0.476, 5.846], [-10.282, 0.476, 5.846], [-5.739, 4.661, 6.399], [-8.802, -2.11, 6.399], [-7.718, 0.254, 6.165], [-16.731, 0.254, 6.165], [-14.76, -1.541, 6.44], [-5.746, -1.541, 6.44], [-13.372, -3.731, 6.533], [-10.308, 3.04, 6.533], [-5.732, 1.572, 7.215], [-14.746, 1.572, 7.215], [-11.75, -1.807, 7.283], [-8.686, 4.964, 7.283], [-4.104, 3.46, 7.873], [-7.168, -3.311, 7.873], [-2.686, 1.252, 7.895], [-11.7, 1.252, 7.895], [-11.771, -4.865, 8.243], [-8.707, 1.906, 8.243], [-9.792, -0.498, 8.226], [-6.728, 6.273, 8.226], [-16.212, -0.82, 8.548], [-7.198, -0.82, 8.548], [-13.636, -0.396, 8.6], [-4.622, -0.396, 8.6], [-6.443, 3.924, 9.23], [-9.506, -2.847, 9.23], [-13.966, -2.857, 9.218], [-10.902, 3.914, 9.218], [-6.73, 1.439, 9.786], [-9.794, -5.332, 9.786], [-4.148, 1.856, 9.914], [-13.162, 1.856, 9.914], [-11.693, -0.834, 10.229], [-2.68, -0.834, 10.229], [-1.565, 1.589, 10.231], [-10.578, 1.589, 10.231], [-17.672, -0.161, 10.554], [-8.658, -0.161, 10.554], [-4.212, 4.385, 10.652], [-7.276, -2.386, 10.652], [-11.691, -3.879, 11.255], [-8.624, 2.901, 11.234], [-14.637, -0.525, 11.208], [-5.625, -0.521, 11.196], [-10.07, -1.99, 11.858], [-7.007, 4.788, 11.844], [-5.588, 2.545, 11.914], [-8.669, -4.235, 11.886], [-14.657, -3.555, 12.263], [-11.568, 3.201, 12.227], [-3.672, 0.767, 12.22], [-12.703, 0.779, 12.262], [-1.085, 0.547, 12.567], [-10.103, 0.547, 12.545], [-7.5, 0.918, 12.629], [-10.556, -5.876, 12.65], [-12.41, -1.531, 13.324], [-3.408, -1.543, 13.283], [-4.776, 5.193, 13.203], [-7.787, -1.572, 13.174], [-12.726, -3.993, 13.915], [-9.651, 2.748, 13.899], [-7.097, 3.182, 13.897], [-10.106, -3.645, 13.92], [-5.55, 0.456, 14.192], [-14.556, 0.457, 14.282], [-4.531, 2.887, 14.365], [-7.467, -3.921, 14.183], [-2.632, 1.146, 14.574], [-11.57, 1.053, 14.6], [-10.058, -1.137, 14.456], [-7.14, 5.693, 14.573], [-14.62, -2.528, 15.2], [-5.56, -2.592, 15.224], [-8.418, 0.78, 15.198], [-11.552, -6.005, 15.212], [-12.962, -0.679, 16.065], [-3.948, -0.657, 15.85], [-11.486, -2.794, 15.97], [-8.481, 3.899, 16.04], [-5.396, 4.673, 16.074], [-8.339, -2.258, 16.003], [-6.403, 2.208, 16.119], [-9.64, -4.674, 16.278], [-3.938, 1.922, 16.952], [-13.075, 1.934, 16.628], [-13.355, -4.497, 16.348], [-10.453, 2.232, 16.623], [-26.792, -3.663, 18.2], [-29.307, -1.748, 18.302], [-31.724, -4.734, 18.485], [-19.669, -0.212, 16.884], [-21.925, -0.659, 18.146], [-24.33, -0.361, 16.731], [-26.7, -1.187, 18.213], [-28.424, -0.281, 16.602], [-31.754, -2.298, 17.8], [-35.378, -0.105, 17.962], [-22.168, 4.386, 18.153], [-24.559, 1.55, 18.267], [-26.964, 1.224, 18.069], [-29.641, 0.786, 18.316], [-33.285, -0.337, 16.764], [-29.297, -4.362, 18.049], [-24.867, 4.079, 18.14], [-21.641, -3.102, 18.287], [-24.26, -2.724, 17.877], [-25.24, -4.874, 19.824], [-27.741, -5.299, 19.856], [-30.212, -5.684, 20.012], [-17.848, -1.367, 19.95], [-20.394, -1.677, 19.873], [-22.988, -2.012, 19.972], [-25.472, -2.393, 19.959], [-28.012, -2.775, 20.008], [-30.526, -3.129, 19.927], [-33.054, -3.447, 19.969], [-20.801, 0.727, 19.952], [-23.22, 0.447, 19.908], [-25.691, 0.128, 19.955], [-28.214, -0.248, 19.968], [-30.883, -0.626, 19.888], [-33.337, -0.938, 19.848], [-23.434, 2.954, 19.886], [-26.046, 2.618, 19.946], [-28.631, 2.242, 19.95], [-26.586, -3.83, 21.7], [-29.119, -4.187, 21.7], [-31.653, -4.543, 21.7], [-19.281, -0.267, 21.7], [-21.814, -0.623, 21.7], [-24.347, -0.98, 21.7], [-26.881, -1.336, 21.7], [-29.414, -1.692, 21.7], [-31.947, -2.049, 21.7], [-34.48, -2.405, 21.7], [-22.108, 1.871, 21.7], [-24.642, 1.515, 21.7], [-27.175, 1.159, 21.7], [-29.708, 0.802, 21.7], [-32.242, 0.446, 21.7], [-28.825, -6.681, 21.7], [-24.936, 4.01, 21.7], [-21.52, -3.118, 21.7], [-24.053, -3.474, 21.7], [-25.172, -4.9, 23.48], [-27.706, -5.256, 23.48], [-30.239, -5.612, 23.48], [-17.867, -1.336, 23.48], [-20.4, -1.692, 23.48], [-22.934, -2.049, 23.48], [-25.467, -2.405, 23.48], [-28.0, -2.761, 23.48], [-30.533, -3.118, 23.48], [-33.066, -3.474, 23.48], [-20.695, 0.802, 23.48], [-23.228, 0.446, 23.48], [-25.761, 0.09, 23.48], [-28.294, -0.267, 23.48], [-30.828, -0.623, 23.48], [-33.361, -0.98, 23.48], [-23.522, 2.94, 23.48], [-26.056, 2.584, 23.48], [-28.589, 2.228, 23.48]]}, "notes_on_the_results": {"warnings": ["The first layer's atoms have moved sideways against one another by 1.1 Å in rms, so that layer has turned or rearranged under the rest of the film, and the results are for that structure. In PET-MAD this placing takes 2.82 J/m² to part, against a median of 2.71 for all 16.", "The first layer has been pulled out of shape. For 3 of its 19 Cu, the nearest atom of the film's other layers is 3.37 to 3.46 Å away, against 2.51 Å as it was laid. Parting the film just behind that layer wasn't calculated.", "The ceramic's top, from which the height is taken, is at its highest Ti, and 0.38 Å above the bare face's. Of the atoms in its outer 1 Å, 1 of 6 Ti has risen by 0.38 Å, 2 of 6 Si have risen by 0.21 to 0.23 Å and 1 of 6 Si has sunk by 0.12 Å. The rest have kept their heights within 0.1 Å.", "Relaxed from where they part, the two sides would give 3.44 J/m². The work to part is less, since a side lies lower when it's relaxed as it was first made.", "In every placing that PET-MAD tried, some atom left its layer, so this interface is not abrupt."]}, "run_times": ["search of a film's placings with PET-MAD (172 atoms): 349 s on 16 vCPUs (AMD EPYC).", "r²SCAN+rVV10 relaxation of a slab, 6 runs (76 to 172 atoms): 84 to 1,698 s each on 16 vCPUs (AMD EPYC, Intel Xeon)."]}